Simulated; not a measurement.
{"formula": "Ba4BiScTi4O15", "space_group": "Cmmm", "property": "spin–orbit splittings at the band edges", "method": {"name": "r²SCAN with spin–orbit coupling", "program": "dft", "known_error": "In our tests on 11 semiconductors with no atom heavier than tellurium, r²SCAN's split-off energies were typically 5% under the measured ones (in Carrier and Wei, arXiv:cond-mat/0403409), while its gaps are usually too narrow, and its spin splittings have had only one test against measurement (Sakano et al., arXiv:1205.3005)."}, "notes": ["The bands, and so the gap, were made self-consistent with spin–orbit coupling, with no atom moved.", "The crystal has an inversion, which with time reversal keeps every level twofold, so no band's spins are split.", "Coordinates of k are in the reciprocal axes of the conventional cell.", "The remaining notes are on the crystal's structure and ground state.", "With spin–orbit coupling a gap in r²SCAN is usually too narrow, so it needn't be nearer the real one than the gap without."], "values": {"r²SCAN_gap_without_the_coupling_eV": 2.4, "r²SCAN_gap_with_the_coupling_eV": 1.94, "valence_top_at": "zone-boundary point k = (0, 1, 0.5)", "conduction_bottom_at": "near k = (0.5, 0.25, 0.12)", "valence_spin_splitting_meV": 0, "valence_spin_splitting_coefficient_α_eV_Å": 0, "conduction_spin_splitting_meV": 0, "conduction_spin_splitting_coefficient_α_eV_Å": 0}, "structure": {"cell": {"a": 5.685, "b": 28.191, "c": 4.002}, "sites": [["Ba", "4i", 0, 0.2001, 0], ["Ba", "4i", 0, 0.3998, 0], ["Bi", "2a", 0, 0, 0], ["Sc", "2c", 0.5, 0, 0.5], ["Ti", "4j", 0, 0.0996, 0.5], ["Ti", "4j", 0, 0.3, 0.5], ["O", "2b", 0.5, 0, 0], ["O", "4f", 0.25, 0.25, 0.5], ["O", "4i", 0, 0.0979, 0], ["O", "4i", 0, 0.2999, 0], ["O", "8q", 0.2292, 0.0499, 0.5], ["O", "8q", 0.2476, 0.35, 0.5]], "relaxed_in": "r²SCAN", "starting_structure": "a calculated one from the Alexandria database"}, "ground_state": {"method": "r²SCAN", "program": "dft", "energy_above_hull_meV_per_atom": 55, "magnetic_order": "none"}, "notes_on_the_results": {"notes": ["Without the coupling, the conduction edge at Γ has three levels within 102 meV. With it, the second pair of levels there lies 53 meV higher than the first, and the third 109 meV higher. The closest fit to one threefold level has a split-off energy of 34 meV. That doesn't count as a value, since unrelated levels can fit so small an energy by chance.", "Without the coupling, the valence edge isn't a threefold level that lies clear of the other bands, so it gets no split-off energy.", "The remaining notes are on the crystal's structure and ground state.", "Without spin–orbit coupling, a wide gap in r²SCAN of an oxide of Bi is typically within about 10% of the measured edge of absorption."]}, "run_times": {"this_property": ["r²SCAN+SOC single point with band energies (25 atoms, 30 k-points, with a search for the band edges over many further k-points): 36 s on 16 vCPUs (AMD EPYC)."]}}